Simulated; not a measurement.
{"formula": "ZrRhSb", "space_group": "F-43m", "property": "point defect", "of": {"defect": "Rh vacancy"}, "method": {"name": "r²SCAN supercell at one k-point, searched from several starting structures in PBEsol, corrected for its size, and set against HSE06's band edges", "program": "VASP 6.6.1, with our DFT code for the band edges and the permittivity, and pydefect 0.10.1 for the correction"}, "notes": ["The remaining notes are on the crystal's structure and ground state.", "The gap in r²SCAN is typically 20 to 30% too narrow, by our tests."], "caution": "Some of these results are doubtful; see the notes after them.", "values": {"host_band_gap_eV": 1.54, "stable_charges": [1, 0, -1, -2, -3], "transition_levels": [{"charges": "+1/0", "above_valence_band_eV": 1.07, "below_conduction_band_eV": 0.47}, {"charges": "0/-1", "above_valence_band_eV": 1.08, "below_conduction_band_eV": 0.46}, {"charges": "-1/-2", "above_valence_band_eV": 1.21, "below_conduction_band_eV": 0.33}, {"charges": "-2/-3", "above_valence_band_eV": 1.24, "below_conduction_band_eV": 0.3}], "formation_energy_with_fermi_level_at_valence_band_top_eV": {"+1": 0.39, "0": 1.47, "-1": 2.54, "-2": 3.75, "-3": 4.99}, "formation_energy_with_fermi_level_in_mid_gap_eV": 1.16, "growth_for_these_energies": {"favours_the_defect": "most", "chemical_potentials_from_elements_at_0_K_eV": {"Rh": -1.78}, "in_equilibrium_with": ["solid ZrSb from the Materials Project"]}, "opposite_growth": {"chemical_potentials_from_elements_at_0_K_eV": {"Rh": -0.33}, "in_equilibrium_with": ["solid Zr₂Rh₅Sb (structure by analogy)", "solid RhSb from the Materials Project"], "adds_to_formation_energy_eV": 1.45}, "unpaired_electrons": {"+1": 0, "0": 1, "-1": 2, "-2": 1, "-3": 0}}, "structure": {"cell": {"a": 6.296}, "sites": [["Zr", "4a", 0, 0, 0], ["Rh", "4c", 0.25, 0.25, 0.25], ["Sb", "4b", 0.5, 0.5, 0.5]], "relaxed_in": "r²SCAN", "starting_structure": "a calculated one from the Materials Project"}, "ground_state": {"method": "r²SCAN", "program": "our DFT code", "energy_above_hull_meV_per_atom": 0, "magnetic_order": "none"}, "notes_on_the_results": {"notes": ["Charges from +3 to −3 were calculated, in a supercell of 48 atoms whose images lie 10.9 Å apart. There, at one mean-value k-point, away from Γ, VASP relaxed 17 defect structures with PBEsol, and then, with r²SCAN, the best at each charge that the defect held. A relaxation stops, often at its first step in the second functional, once it is predicted to gain under 4 meV more in the first or 8 meV in the second, and that gain is counted. One that runs out of steps may have up to 50 meV left. The size correction (after Kumagai and Oba) uses a static permittivity of 22.", "Aligned by the mean electrostatic potential, HSE06's valence-band top lies 0.20 eV below r²SCAN's, and its conduction-band bottom 0.01 eV above r²SCAN's, whose gap is 1.32 eV with the supercell's settings. These values leave out spin–orbit coupling, which narrows the ground state's gap by 0.05 eV. Unless it is said below, a deep level stays put while those edges move, so its depth changes by that edge's shift.", "At a charge of 0, −1 and −2 the electron has a wide orbital made of the band's own states, so that electron's energy is counted from the conduction-band bottom, and moves with it from r²SCAN to HSE06.", "At a charge of +1, its 4 nearest Zr (at first 2.73 Å away) move about 0.1 Å inwards, and its 4 nearest Sb (at first 2.73 Å away) move by under 0.05 Å on average. At a charge of 0, with one unpaired electron and 53% of the atoms' spin on four Zr and two Rh, its 4 nearest Zr (at first 2.73 Å away) move about 0.15 Å inwards, and its 4 nearest Sb (at first 2.73 Å away) move by under 0.05 Å on average. At a charge of −1, with two unpaired electrons and 57% of the atoms' spin on four Zr and two Rh, its 4 nearest Zr (at first 2.73 Å away) move about 0.15 Å inwards, and its 4 nearest Sb (at first 2.73 Å away) move about 0.05 Å inwards. At a charge of −2, with one unpaired electron and 48% of the atoms' spin on four Zr, its 4 nearest Zr (at first 2.73 Å away) move about 0.2 Å inwards, and its 4 nearest Sb (at first 2.73 Å away) move about 0.05 Å inwards. At a charge of −3, its 4 nearest Zr (at first 2.73 Å away) move about 0.25 Å inwards, and its 4 nearest Sb (at first 2.73 Å away) move about 0.05 Å inwards.", "The following capture's numbers are only for information, and aren't settled, since a carrier has a wide orbital, which so small a cell confines. At a charge of 0 the defect can capture a hole from the valence-band top, which frees 1.07 eV. The atoms then move, by 0.8 amu^½ Å in mass-weighted distance, and give 0.06 eV to phonons, so the emission peaks at 1.02 eV. Of that relaxation, 0.03 eV is the correction for the cell's size, mostly for the ions' polarisation beyond it. The motion and its forces are only those within the cell. They relax too little within the cell for the phonons' energy to be told from noise, but by a classical estimate the band is 0.13 eV wide at half its height at 300 K. As it came, that energy is 22 meV, for a Huang–Rhys factor of 2.5, which is only for information. The two states' parabolas cross 4.6 eV up, which is the classical barrier to capture without light. Any error in HSE06's gap passes into these energies.", "This method has missed carriers that trap themselves on low-spin Co in its oxides, so it may miss one on Rh here, and a level near a band edge may in truth be deeper. That near the conduction-band bottom, and at so high a charge, (−2/−3) may not lie in the gap at all, given the error of the correction for the cell's size.", "The charges 0, −1 and −2 are stable by 0.06 eV at most, which is within this method's error, so they may not all be stable. Each charge's spin was chosen at a k-point that splits degenerate levels, and in PBEsol unless another came close there, so a higher one may be the true one."], "on_the_method": {"known_error": "This sort of defect wasn't checked systematically, but donors' levels deeper than 0.1 eV were 0.4 eV from measured ones on average, and anion vacancies' 0.6 eV; formation energies were 0.5 eV off for Schottky and Frenkel pairs, nearly all in halides, and a like calculation of neutral oxygen vacancies was 0.8 eV off."}}, "run_times": {"this_property": ["Our DFT code, r²SCAN single point (3 atoms, 5×5×5 k-mesh): 5 s on 4 vCPUs (Intel Xeon).", "Our DFT code, HSE06 single point with band energies (3 atoms, 6×6×6 k-mesh, bands at 3 k-points): 20 s on 16 vCPUs (Intel Xeon).", "Our DFT code, r²SCAN single point with band energies (3 atoms, 7×7×7 k-mesh, bands at 4 k-points): 7 s on 4 vCPUs (Intel Xeon).", "Our DFT code, r²SCAN DFPT Γ-point phonons, permittivity and Born charges with their ground state (3 atoms, 6×6×6 k-mesh, further k-points of its own for the field's response): 19 s on 4 vCPUs (AMD EPYC).", "pydefect, finite-size charge corrections, 23 runs: 2 to 3 s each on 4 vCPUs, summing to 51 s.", "Its runs, timed or not, include those on the perfect crystal, and any on an element, but not those behind its hull of competing phases."]}}